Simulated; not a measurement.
{"formula": "Zr7N8", "space_group": "P-1", "property": "optical response and colour of a metal", "method": {"name": "r²SCAN", "program": "dft", "known_error": "In our tests on 21 metals, its reflectance near 633 nm missed the measured one by 4 percentage points in the median, but by 19 to 28 in copper, TiN and AuAl₂, and in an earlier test by 38 in VN."}, "notes": ["The spectrum is that of independent particles, without local fields or spin–orbit coupling. The free electrons' damping isn't calculated, but taken as 0.1 eV. The transitions between bands are smeared by 0.1 eV, and their lifetimes, which would smooth peaks and dips, are left out.", "A reflectance is a flat surface's at normal incidence, and the colour is that of its mirror reflection in daylight. They and ε are means over polarisations. The film is free-standing and has that mean ε, and the sunlight is AM1.5G. The sphere is far smaller than the wavelength, and a value for a range is a mean over photon energy. The dip is the lowest clear local minimum from 390 to 750 nm, and its place is only rough.", "The lowest plasmon is taken as the first energy at which ε₁ rises through zero with an ε₂ under 2, or under 5 if that zero is sharp. The strongest peak of energy loss can lie far higher."], "structure": {"cell": {"a": 5.576, "b": 5.594, "c": 6.462, "alpha": 89.96, "beta": 106.94, "gamma": 99.75}, "sites": [["Zr", "1a", 0, 0, 0], ["Zr", "2i", 0.0051, 0.4983, 0.2576], ["Zr", "2i", 0.4789, 0.2492, 0.8664], ["Zr", "2i", 0.4931, 0.2361, 0.3766], ["N", "2i", 0.2492, 0.3765, 0.0651], ["N", "2i", 0.2594, 0.393, 0.5634], ["N", "2i", 0.2613, 0.8646, 0.3042], ["N", "2i", 0.2634, 0.8689, 0.8275]], "relaxed_in": "r²SCAN", "starting_structure": "a calculated one from the Open Quantum Materials Database"}, "values": {"unscreened_plasma_energy_of_free_electrons_eV": 4.5, "least_unscreened_plasma_energy_over_polarisations_eV": 3.67, "polarisation_of_plasmon_and_onset": "in the direction in which the crystal conducts best", "lowest_plasmon_eV": 2.36, "interband_onset_eV": null, "width_of_clear_window_above_plasmon_eV": 0.0, "reflectance_percent": {"450 nm": 15, "550 nm": 35, "633 nm": 63, "650 nm": 66}, "permittivity_at_633_nm": {"ε1": -4.7, "ε2": 3.9}, "dip_in_reflectance": {"wavelength_nm": 480, "reflectance_percent": 14}, "interband_ε2": {"0.5 eV": 24, "0.75 eV": 18, "1 eV": 30, "1.25 eV": 21, "1.5 eV": 9.5, "2 eV": 3.4, "3 eV": 2.8, "5 eV": 5.4}, "plasmonic_quality_−ε1/ε2_at_633_nm": 1.2, "colour_CIELAB": {"L*": 68, "a*": 22, "b*": 38, "C*": 44}, "sunlight_absorbed_by_an_opaque_piece_percent": 43, "daylight_through_a_10_nm_film_percent": 73, "width_of_hyperbolic_range_eV": 0.0, "absorption_of_a_small_sphere_in_water_um2_per_um3": {"400 to 700 nm": 33, "700 to 1350 nm": 6.9}, "mean_interband_ε2_from_800_to_2500_nm": 20}, "ground_state": {"method": "r²SCAN", "program": "dft", "energy_above_hull_meV_per_atom": 3, "magnetic_order": "none"}, "notes_on_the_results": {"notes": ["The free electrons' plasma energy is 4.50 eV (5.2 at 33° from c, 4.5 at 40° from a and 3.7 at 29° from b). The plasmon is given for light polarised in the direction in which the crystal conducts best. With the transitions between bands, the lowest plasmon lies at 2.36 eV, where that polarisation's ε₁ rises through zero and ε₂, with the free electrons' part, is 1.5.", "Up to 8 eV, the mean ε₂ of the transitions between bands has a local peak of 31 at 1.0 eV. For light polarised in the direction in which the crystal conducts best, the ε₂ of the transitions between bands is already over 1 at 0.3 eV, the lowest energy that is looked at, so no onset is given. It is over 1 at the plasmon, so no clear window, in which it would stay under 1, opens there.", "At 633 nm, by axis, ε is −5.4 + 4.9i at 26° from b, −4.5 + 3.9i at 37° from a and −4.3 + 2.9i at 43° from c. Depending on the polarisation, the reflectance runs from 60 to 70%, a contrast of 10 points.", "Between 0.5 and 5 eV, a small sphere of it in water absorbs with its most prominent peak at 2.08 eV, where its cross-section for each volume is 74 μm² per μm³ and ε is −3.0 + 1.9i for the polarisation that absorbs most. The sphere's plasmon needs ε₁ near −3.5 and a small ε₂.", "From 0.66 eV to 1.09 eV, ε₁ is negative for one polarisation and positive for another, and that is the widest of several such stretches. But to count as hyperbolic it has to be larger in size than ε₂ in both, and no such range is 0.05 eV wide. Within that stretch it comes nearest at 0.84 eV, where ε is −36 + 21i at 40° from c and 14 + 33i at 24° from b."]}, "run_times": {"this_property": ["r²SCAN single point with independent-particle optics (15 atoms, 336 k-points, 96 empty bands): 56 min on 16 vCPUs (AMD EPYC)."]}}